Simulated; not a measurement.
{"formula": "Cs3HgBr5", "space_group": "Pnma", "property": "surface energy and band edges", "of": {"face": "(0 1 1)", "termination": "Br, with Br at 0.85 Å and Cs at 1.23 Å beneath it as cut"}, "method": {"name": "r²SCAN+rVV10 on a slab, with HSE06 for the band edges that are marked so", "program": "dft", "known_error": "In our tests on ten faces, ionisation energies were on average 0.4 eV off in HSE06 and 0.8 in r²SCAN, and up to 1.1 and 1.7 too low (MgO), and seven faces' affinities 0.3 and 0.4 eV off on average, and up to 0.9 and 1.2; the surface energy is untested."}, "notes": ["The band edges are the crystal's own, and leave out the face's states in the gap.", "The cut breaks 14.7 Cs–Br (3.47 to 3.89 Å) bonds per nm², for the two new faces together.", "The slab is bare and stoichiometric. A learned potential (PET-OMat) chose its cut and starting positions, from which r²SCAN+rVV10 relaxed it, with its middle held. A reconstruction may have been missed.", "The remaining notes are on the crystal's structure and ground state.", "The gap of a halide in r²SCAN+rVV10 is typically 25 to 35% too narrow, by our tests.", "With spin–orbit coupling a gap in r²SCAN+rVV10 is usually too narrow, so it needn't be nearer the real one than the gap without."], "caution": "The crystal's structure or ground state is in some doubt; see the notes after the results.", "values": {"surface_energy_J_per_m2": 0.24, "ionisation_energy_eV": 6.51, "electron_affinity_eV": 3.66, "ionisation_energy_hse06_eV": 6.98, "electron_affinity_hse06_eV": 3.36, "gap_at_face_eV": 2.45, "filled_surface_states_above_valence_top_eV": 0.4, "tensile_surface_stress_averaged_over_directions_N_per_m": -0.1, "outer_atoms_move_out_from_slab_middle_A": {"Br": -0.46}}, "structure": {"cell": {"a": 9.189, "b": 11.205, "c": 13.847}, "sites": [["Cs", "4c", 0.0756, 0.25, 0.0511], ["Cs", "8d", 0.0786, 0.0162, 0.3308], ["Hg", "4c", 0.1996, 0.25, 0.6113], ["Br", "4c", 0.1226, 0.25, 0.7939], ["Br", "4c", 0.321, 0.25, 0.2619], ["Br", "4c", 0.4557, 0.25, 0.9944], ["Br", "8d", 0.188, 0.545, 0.0641]], "relaxed_in": "r²SCAN+rVV10", "starting_structure": "a measured one from the Crystallography Open Database", "slab": {"atoms": 108, "thickness_A": 26.1, "surface_cell": {"a": 9.19, "b": 17.81, "gamma": 90.0}}}, "ground_state": {"method": "r²SCAN+rVV10", "program": "dft", "energy_above_hull_meV_per_atom": 0, "magnetic_order": "none"}, "notes_on_the_results": {"notes": ["The values leave out spin–orbit coupling, which takes the crystal's gap from 2.86 to 2.76 eV, and can move both band edges.", "Another cut of this face gives 0.2 J/m².", "The remaining notes are on the crystal's structure and ground state.", "The ground state's band edges weren't searched for again with spin–orbit coupling, so its gap with that may be too wide."]}, "run_times": {"this_property": ["The learned potential PET-OMat, first guess at the structure, which DFT may not use (36 atoms): 11 s on 4 vCPUs (AMD EPYC).", "The learned potential PET-OMat, screening and relaxations of candidate slabs, 4 runs: from 48 s (at most 128 atoms, 1 face) to 9.2 min (at most 128 atoms, 12 faces) on 16 vCPUs (AMD EPYC), summing to 21 min.", "r²SCAN+rVV10 relaxation in a fixed cell, 10 runs (cell with vacuum): from 40 s (36 atoms, 4 k-points, 6 steps) to 2.1 min (108 atoms, 2 k-points, 5 steps) on 16 vCPUs (Intel Xeon), summing to 13 min.", "r²SCAN+rVV10 single point, 18 runs: from 14 s (36 atoms, 18 k-points) to 3.3 min (108 atoms, 6 k-points, cell with vacuum) on 16 vCPUs (Intel Xeon), summing to 17 min.", "r²SCAN+rVV10 single point with band energies, 6 runs: from 22 s (36 atoms, 8 k-points, bands at 1 k-point) to 5.7 min (108 atoms, 6 k-points, bands at 12 k-points, cell with vacuum) on 16 vCPUs, summing to 19 min.", "HSE06 single point (36 atoms, 4 k-points): 30 s on 32 vCPUs (AMD EPYC).", "HSE06 single point, 5 runs (cell with vacuum): from 45 s (36 atoms, 2 k-points) to 6.8 min (72 atoms, 2 k-points) on 16 vCPUs (Intel Xeon), summing to 17 min.", "Together these used 23 vCPU-hours.", "These runs were for 5 cuts of its faces together."]}}